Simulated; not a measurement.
{"formula": "Cs2Re2S5", "space_group": "R-3c", "property": "band gap", "method": {"name": "HSE06, without phonons or spin–orbit coupling, but for the values that name the coupling", "program": "dft", "known_error": "In our tests on 150 semiconductors to which it gave 1 to 4 eV, HSE06 missed the measured gap by 0.3 eV on average, and was up to about 1 eV too narrow in ionic ones."}, "notes": ["The change that spin–orbit coupling makes to the gap is from HSE06 made self-consistent with it.", "In our tests on 16 gaps under 4 eV, HSE06 with the coupling was 0.2 eV narrower than measured on average, and it can be 1 eV narrower in an ionic crystal.", "Coordinates of k are in the reciprocal axes of the conventional cell."], "caution": "The crystal's structure or ground state is in some doubt; see the notes after the results.", "values": {"band_gap_eV": 1.79, "gap_type": "direct", "valence_top_at": "Γ", "conduction_bottom_at": "Γ", "least_direct_gap_eV": 1.79, "band_gap_with_spin_orbit_eV": 1.68, "least_direct_gap_with_spin_orbit_eV": 1.68}, "structure": {"cell": {"a": 13.795, "c": 28.191}, "sites": [["Cs", "36f", 0.0274, 0.2085, 0.1784], ["Re", "36f", 0.0115, 0.1145, 0.5377], ["S", "6a", 0, 0, 0.25], ["S", "12c", 0, 0, 0.104], ["S", "36f", 0.0213, 0.212, 0.4651], ["S", "36f", 0.0174, 0.2505, 0.5953]], "relaxed_in": "r²SCAN+rVV10", "starting_structure": "a measured one from the Crystallography Open Database"}, "ground_state": {"method": "r²SCAN+rVV10", "program": "dft", "energy_above_hull_meV_per_atom": 16, "band_gap_eV": 1.17, "band_gap_with_spin_orbit_eV": 1.09, "magnetic_order": "none"}, "notes_on_the_results": {"notes": ["The valence bands are as high at the zone-boundary point k = (0, 0.5, 1), to within 0.01 eV.", "The remaining notes are on the crystal's structure and ground state.", "The crystal's relaxation moved far from the starting structure."]}, "run_times": {"this_property": ["HSE06 single point with band energies (54 atoms, 4 k-points, bands at 2 k-points): 31 s on 32 vCPUs (AMD EPYC).", "HSE06 single point (54 atoms, 4 k-points): 54 s on 32 vCPUs (Intel Xeon).", "HSE06+SOC single point (54 atoms, 4 k-points): 2.9 min on 32 vCPUs (Intel Xeon).", "Together these used 2.3 vCPU-hours."]}}